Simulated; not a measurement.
{"formula": "Na3Mg(CO3)2Cl", "space_group": "Fd-3", "property": "lattice thermal conductivity", "of": {"temperature_K": 600}, "method": {"name": "the phonons' Boltzmann equation with three-phonon, four-phonon and isotope scattering, and wave-like tunnelling between branches, on forces from r²SCAN", "program": "The DFT code, phono3py 4.13 and FourPhonon 1.3, with our own scripts for the force constants", "known_error": "In our tests near 300 K, some in PBEsol, crystals that were too anharmonic for this method or had imaginary modes came out at 0.3 to 4 times the measured value."}, "notes": ["Wavevectors q are in the reciprocal axes of the conventional cell.", "The remaining notes are on the crystal's structure and ground state.", "The gap in r²SCAN is typically 20 to 30% too narrow, by our tests."], "caution": "Some of these results are doubtful; see the notes after them.", "structure": {"origin_choice": 2, "cell": {"a": 14}, "sites": [["Na", "48f", 0.3981, 0.125, 0.125], ["Mg", "16c", 0, 0, 0], ["C", "32e", 0.2169, 0.2169, 0.2169], ["O", "96g", 0.014, 0.1046, 0.2711], ["Cl", "16d", 0.5, 0.5, 0.5]], "relaxed_in": "r²SCAN", "starting_structure": "a measured one from the Crystallography Open Database"}, "values": {"conductivity_W_per_m_K": null}, "ground_state": {"method": "r²SCAN", "program": "dft", "energy_above_hull_meV_per_atom": 0, "magnetic_order": "none"}, "notes_on_the_results": {"notes": ["The conductivity isn't settled, since the calculation gives its phonons a mean width of 9.5% of their frequencies, which is too wide for the method, whose limit is 8%. That width may be the method's error, since the crystal has stiff bonds, with phonons up to 1566 cm⁻¹, and where such bonds swing, as in a molecular ion, this method can overstate four-phonon scattering. Without four-phonon scattering, whose calculated rates are unsure once they are so high, the mean width would be 4.2%. The fitted force constants give no imaginary phonon.", "The solution itself came to 0.95 W/(m K), as a mean over directions. That and the figures below may be far off, and count as no values. In our tests, crystals that were too anharmonic mostly came out at 0.4 to 0.9 times their measured conductivities, but CuI at 4 times. The force constants were fitted to the forces in 28 randomly displaced supercells, with Born charges found by perturbation theory with r²SCAN.", "The heat capacity is 2.71 MJ/(m³ K). In displacements as large as classical thermal motion's, the cubic forces are 19% of the harmonic ones. The strongest bonds set that figure, which says little of a loosely held atom. Over all the modes, most of which carry little heat, the phonons' widths are on average 9.5% of their frequencies, and would be 4.2% without four-phonon scattering. Four-phonon collisions make 22% of the scattering of those that carry the heat.", "Half of the heat is carried by phonons below 51 cm⁻¹, and nine tenths below 198, in a spectrum that reaches 1566 and whose widest gap runs from 1122 to 1431. Half is carried by free paths of over 5.9 nm, in modes that hold 0.32% of the heat capacity. Half is carried by phonons that are faster than 2.9 km/s, and half by those that live longer than 1.6 ps. These medians follow whichever modes still carry the heat, so more scattering can raise them.", "By frequency, in steps of 50 cm⁻¹ from zero, the shares of the heat are 38, 40, 8, 4, 2, 2 and 0%, with 5% above 350. By branch, counted from the lowest at each wavevector, the first 6 carry 26, 24, 20, 5, 1 and 2%, and the other 150 together 23%.", "These are the 8 modes with the largest shares of the heat on this mesh of 125 wavevectors, each with its number of equivalent wavevectors, its frequency, speed and lifetime, and their joint share: branch 1 at q = (1/5, 1/5, 1/5), ×8, 28 cm⁻¹, 3.1 km/s, 5.1 ps, 10.5%; branch 2 at q = (1/5, 1/5, 1/5), ×8, 28 cm⁻¹, 3.1 km/s, 5.1 ps, 10.5%; branch 3 at q = (1/5, 1/5, 1/5), ×8, 51 cm⁻¹, 5.1 km/s, 1.7 ps, 9.3%; branch 3 at q = (2/5, 0, 0), ×6, 56 cm⁻¹, 4.7 km/s, 2.2 ps, 7.5%; branch 1 at q = (2/5, 2/5, 0), ×12, 44 cm⁻¹, 2.9 km/s, 3.3 ps, 6.8%; branch 2 at q = (2/5, 0, 0), ×6, 36 cm⁻¹, 3.5 km/s, 2.5 ps, 4.5%; branch 2 at q = (3/5, 1/5, 1/5), ×24, 54 cm⁻¹, 2.6 km/s, 1.5 ps, 4.4%; branch 4 at q = (3/5, 3/5, 1/5), ×24, 70 cm⁻¹, 2.7 km/s, 1.1 ps, 3.2%. The modes nearest Γ also stand for the longer waves that the mesh misses, so their shares, and those of the lowest frequencies, depend on the mesh. The four-phonon rates are sampled at random, so the lifetime and share of a mode that is scattered mostly that way can be far off.", "It would be 15% higher without four-phonon scattering, the same with one isotope of each element, and the same by relaxation times. Tunnelling between modes gives 65% of it, or 0.62 W/(m K), which is left out of the shares of the heat above. Our own correction for the longest sound waves, which phono3py's mesh samples poorly, gives 7% of the conductivity. In grains of 100 nm, whose walls scatter every phonon, it is 0.92 W/(m K), or 97% as much. That includes 0.62 W/(m K) of tunnelling, which was calculated again with the walls' scattering added to the modes' widths. Of the heat in those grains, tunnelling aside, half is carried below 52 cm⁻¹ and nine tenths below 208, and the lowest three branches carry 67%. Tunnelling isn't calculated again for the mean values without four-phonon scattering and with one isotope of each element, but is held at 0.62 W/(m K).", "By the fitted force constants, the lowest optical mode at Γ is 61 cm⁻¹, with 66% of its kinetic energy on Cl, 15% on Na and 14% on O; and the lowest mode of the waves that double the cell, at L, is 56 cm⁻¹, moving the atoms mostly across the wavevector, with 44% of its kinetic energy on O, 27% on Na and 11% on Mg. A mode can be low because its atoms are heavy, so these shares needn't show which atom is held most loosely.", "At 600 K its phonons are strongly damped. Heat then also shifts their frequencies, which is left out, and can change the value by a third or more. The widths and the four-phonon share may be too high, and the conductivity too low, since the crystal has stiff bonds, with phonons up to 1566 cm⁻¹, and where such bonds swing, as in a molecular ion, this method can overstate four-phonon scattering.", "A separate calculation of its harmonic spectrum, by frozen waves, found no imaginary mode at its own wavevectors."]}, "run_times": {"this_property": ["Drawing of randomly displaced supercells: 5 s on 4 vCPUs (AMD EPYC).", "r²SCAN single point, 32 runs: from 9 s (156 atoms, 2 k-points) to 44 s (208 atoms, 4 k-points) on 16 vCPUs, summing to 13 min.", "r²SCAN DFPT permittivity and Born charges with their ground state (52 atoms, 16 k-points, further k-points of its own for the field's response): 24 s on 16 vCPUs (AMD EPYC).", "phono3py and FourPhonon, phonon Boltzmann transport with three-phonon scattering and randomly sampled four-phonon processes, after a fit of force constants to given forces (52 atoms, 125 three-phonon q-points): 4.2 min on 16 vCPUs (Intel Xeon).", "Together these used 4.8 vCPU-hours."]}}